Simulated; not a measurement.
{"formula": "Rb2IrCl2F4", "space_group": "C2/m", "property": "electric field gradients and quadrupole couplings", "method": {"name": "r²SCAN", "program": "dft", "known_error": "These runs use the DFT code's usual PAW data, as the ground state did."}, "notes": ["The gradients are for atoms at rest. Vzz is the tensor's principal value of largest size. A coupling is the size of eQVzz/h, for the isotope's tabulated quadrupole moment Q (Stone, IAEA, INDC(NDS)-0833, 2021).", "Spin–orbit coupling is left out, which can move the gradients at and beside Ir. In our tests it moved some heavy elements' by next to nothing, and Bi's in Bi₂Se₃ by over half.", "The gradients are those of the magnetic state, whose order, uneven filling of the orbitals or slight distortion can give a site a gradient or an asymmetry that the structure's symmetry forbids. Where it makes a site's atoms differ, the largest is given. An NQR line leaves out the hyperfine field of that order, which would split it.", "The gradient at Ir depends on how its open d shell is filled, which spin–orbit coupling, left out here, can change. In our tests on four salts of Fe with nearly degenerate d orbitals, the splittings were mostly 1.6 to 3 times too large.", "The remaining notes are on the crystal's structure and ground state.", "The magnetic orders were compared without spin–orbit coupling, which is strong on Ir, and can change which is lowest.", "r²SCAN can choose the wrong magnetic order, or give one to a crystal that really has none."], "caution": "The crystal's structure or ground state is in some doubt; see the notes after the results.", "values": {"sites": {"Rb": {"Vzz_1e21_V_per_m2": -3.61, "asymmetry": 0.46, "isotope": "87Rb", "quadrupole_coupling_size_MHz": 11.6, "highest_NQR_line_MHz": 6.03}, "Ir": {"Vzz_1e21_V_per_m2": -41.5, "asymmetry": 0.11, "Vzz_axis": "at 88° to its shortest bond (to F)", "isotope": "191Ir", "quadrupole_coupling_size_MHz": 819, "highest_NQR_line_MHz": 410}, "Cl": {"Vzz_1e21_V_per_m2": 21.6, "asymmetry": 0.04, "isotope": "35Cl", "quadrupole_coupling_size_MHz": 42.6, "highest_NQR_line_MHz": 21.3}, "F": {"Vzz_1e21_V_per_m2": 17.0, "asymmetry": 0.43}}}, "structure": {"cell": {"a": 11.791, "b": 6.257, "c": 5.117, "beta": 92.41}, "sites": [["Rb", "4i", 0.3604, 0, 0.3235], ["Ir", "2a", 0, 0, 0], ["Cl", "4i", 0.1779, 0, 0.8128], ["F", "8j", 0.0545, 0.2255, 0.2322]], "relaxed_in": "r²SCAN", "starting_structure": "a calculated one from the Alexandria database"}, "ground_state": {"method": "r²SCAN", "program": "dft", "energy_above_hull_meV_per_atom": 32, "magnetic_order": "antiferromagnetic", "kind_of_order_is_decided_in_this_method": false}, "notes_on_the_results": {"notes": ["By Löwdin's projections in the DFT code, Ir's d orbitals hold 6.90 electrons, and dxy + dx²−y² − (dxz + dyz)/2 − dz² is −0.83, with z along the axis of Vzz. These counts move charge from anions to cations, so they compare only between sites with like neighbours, and to about 0.03 electron. A positive imbalance makes Vzz more positive, but uneven p orbitals, which aren't counted, often outweigh it.", "The gradient at Ir is less sure than the known error says.", "The remaining notes are on the crystal's structure and ground state.", "The magnetic order is undecided, since the lowest states are too close to rank with confidence.", "The gap depends on the order: in r²SCAN and on the same k-points, another state, with a net moment of 1.0 μB per formula unit, has a gap that is 0.10 eV narrower.", "Without a U, the gap in r²SCAN of a compound with moments on an open d shell can be several times too narrow.", "We don't give the band gap with spin–orbit coupling, which is in doubt."]}, "run_times": {"this_property": ["r²SCAN single point with electric field gradients (18 atoms, 128 k-points, spin-polarised): 35 s on 16 vCPUs (Intel Xeon).", "r²SCAN single point (18 atoms, 128 k-points, spin-polarised): 75 s on 16 vCPUs (Intel Xeon).", "Together these used 29 vCPU-minutes."]}}